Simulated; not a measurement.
{"formula": "(NH4)2PdCl6", "space_group": "Fm-3m", "property": "electric field gradients and quadrupole couplings", "method": {"name": "r²SCAN+rVV10", "program": "dft", "known_error": "In our tests on 74 crystals, 83 quadrupole couplings of various elements lay typically 10% from the measured ones, and within 25% four times in five, though small ones can be far off."}, "notes": ["The gradients are for atoms at rest. Vzz is the tensor's principal value of largest size. A coupling is the size of eQVzz/h, for the isotope's tabulated quadrupole moment Q (Stone, IAEA, INDC(NDS)-0833, 2021).", "Our tests had no ²H, and no ¹⁴N in a molecule. Where water or a CH₃, NH₃ or NH₄ group turns, a measured coupling is an average, and can be far smaller."], "caution": "The crystal's structure or ground state is in some doubt; see the notes after the results.", "structure": {"cell": {"a": 9.697}, "sites": [["N", "8c", 0.25, 0.25, 0.25], ["H", "32f", 0.311, 0.311, 0.311], ["Pd", "4a", 0, 0, 0], ["Cl", "24e", 0.2401, 0, 0]], "relaxed_in": "r²SCAN+rVV10", "starting_structure": "a calculated one from the Materials Project"}, "values": {"sites": {"N": {"Vzz_1e21_V_per_m2": 0.0}, "H": {"Vzz_1e21_V_per_m2": 3.14, "asymmetry": 0.0, "isotope": "2H", "quadrupole_coupling_size_MHz": 0.217, "highest_NQR_line_MHz": 0.163}, "Pd": {"Vzz_1e21_V_per_m2": 0.0}, "Cl": {"Vzz_1e21_V_per_m2": 26.9, "asymmetry": 0.0, "Vzz_axis": "along ⟨100⟩ (towards a neighbouring Pd)", "isotope": "35Cl", "quadrupole_coupling_size_MHz": 53.1, "highest_NQR_line_MHz": 26.5}}}, "ground_state": {"method": "r²SCAN+rVV10", "program": "dft", "energy_above_hull_meV_per_atom": 5, "magnetic_order": "none"}, "notes_on_the_results": {"notes": ["Among the atoms of Cl, Vzz lies along 3 different directions.", "By Löwdin's projections, Cl's p orbital along the axis of Vzz holds 1.52 electrons, and the two across it 1.96 each on average. These counts move charge from anions to cations, so they compare only between sites with like neighbours, and to about 0.03 electron. In our tests such counts followed large changes of a gradient, but not always those of about 10%.", "The remaining notes are on the crystal's structure and ground state.", "The crystal lies 5 meV per atom above another structure of this formula, one from the Materials Project in space group P2_1/c.", "In our tests on crystals of molecules, so narrow a gap in r²SCAN+rVV10 was typically 25 to 40% narrower than HSE06's."]}, "run_times": {"this_property": ["r²SCAN+rVV10 single point with electric field gradients (17 atoms, 6×6×6 k-mesh): 6 s on 4 vCPUs (AMD EPYC).", "r²SCAN+rVV10 single point (17 atoms, 6×6×6 k-mesh): 8 s on 4 vCPUs (AMD EPYC).", "Together these used 56 vCPU-seconds."]}}